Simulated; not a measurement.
{"formula": "Hf4Mn7Ge6", "space_group": "Im-3m", "property": "orbital make-up of the electronic states", "method": {"name": "r²SCAN, with Löwdin's projections of the states", "program": "our DFT code", "known_error": "In our tests on 61 crystals, our DFT code and VASP agreed within 0.05 eV on a centre and 1 point on a share nine times in ten, but another choice of orbitals often changes a share by 10 to 60% of itself, and typically moves a centre by 0.1 eV, or by 0.3 for an early metal's d and 0.7 for a metal's p."}, "notes": ["Our DFT code projects the states on free atoms' orbitals, made orthogonal by Löwdin's method, and our own script averages over energy, so counts and shares are approximate.", "A shell's centre is the mean energy of the middle 80% of its filled states, over all its element's atoms, and its marks are the means around their 10% and 90% points. Its count includes its share of the bonds, so a formally empty shell has one too.", "Energies are from the Fermi level, and states are counted down to −12 eV, or −17 for Hf 5d, Ge 4s and Ge 4p. A shell may have gaps between its marks, so its centre is a mean and needn't be a level. Weight in a distant band can pull a mark far out, and the centre too.", "Densities of states are of both spins, and are converged to about 5%, except beside narrow peaks and in dips. Those at the Fermi level are averaged over about 0.1 eV, so beside a steep edge they take in its tail.", "The rest of the states lies in shells that aren't named, such as most elements' outer s, or in no orbital, as between the atoms. Most metals' empty p shells aren't projected on, so their neighbours' counts and shares take in part of that weight.", "These states are calculated without spin–orbit coupling, which would split Hf 5d.", "The remaining notes are on the crystal's structure and ground state.", "r²SCAN can give a metal moments that are too large, or that the real one lacks, and can choose the wrong order.", "r²SCAN's large moments on Mn made several metals' volumes over 5% too large in our tests."], "values": {"filled_shells": {"Hf 5d": {"electrons_per_atom": 3.2, "centre_eV": -2.62, "lower_mark_eV": -6.9, "upper_mark_eV": -0.5}, "Mn 3d": {"electrons_per_atom": 5.8, "centre_eV": -2.5, "lower_mark_eV": -4.3, "upper_mark_eV": -0.7}, "Ge 4s": {"electrons_per_atom": 1.4, "centre_eV": -9.41, "lower_mark_eV": -11.0, "upper_mark_eV": -5.2}, "Ge 4p": {"electrons_per_atom": 3.2, "centre_eV": -3.61, "lower_mark_eV": -6.3, "upper_mark_eV": -1.2}}, "states_at_the_fermi_level_per_eV_per_atom": 0.5, "mean_states_per_eV_per_atom_in_ranges_from_the_fermi_level": {"−1.5 to 0 eV": 0.66, "−0.3 to 0 eV": 0.52, "0 to 0.3 eV": 0.56, "0 to 1.5 eV": 0.58}, "shares_at_the_fermi_level_percent": {"Mn 3d": 54, "Hf 5d": 29, "Ge 4p": 10, "Ge 4s": 2, "the rest": 6}, "states_at_the_fermi_level_per_eV_per_atom_of_its_element": {"Hf 5d": 0.61, "Mn 3d": 0.65, "Ge 4s": 0.021, "Ge 4p": 0.15}}, "structure": {"cell": {"a": 8.077}, "sites": [["Hf", "8c", 0.25, 0.25, 0.25], ["Mn", "2a", 0, 0, 0], ["Mn", "12d", 0.25, 0, 0.5], ["Ge", "12e", 0.3108, 0, 0]], "relaxed_in": "r²SCAN", "starting_structure": "a calculated one from the Alexandria database"}, "ground_state": {"method": "r²SCAN", "program": "our DFT code", "energy_above_hull_meV_per_atom": 96, "magnetic_order": "ferrimagnetic"}, "notes_on_the_results": {"notes": ["Within 1.5 eV of the Fermi level the density of states, per eV and atom and averaged over about 0.1 eV, is highest (0.95) at the lower end of that range. Within 1.5 eV of the Fermi level it is lowest (0.47) at +1.25 eV."]}, "run_times": {"this_property": ["Our DFT code, r²SCAN single point with density of states (17 atoms, 6×6×6 k-mesh, 12×12×12 k-mesh for the density of states, spin-polarised): 56 s on 16 vCPUs (Intel Xeon)."]}}